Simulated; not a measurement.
{"formula": "Ca5Mg4", "space_group": "I4/mmm", "property": "electric field gradients and quadrupole couplings", "method": {"name": "r²SCAN", "program": "dft", "known_error": "In our tests on 74 crystals, 83 quadrupole couplings of various elements lay typically 10% from the measured ones, and within 25% four times in five, though small ones can be far off."}, "notes": ["The gradients are for atoms at rest. Vzz is the tensor's principal value of largest size. A coupling is the size of eQVzz/h, for the isotope's tabulated quadrupole moment Q (Stone, IAEA, INDC(NDS)-0833, 2021). A site's number counts its element's sites in the structure's order."], "caution": "Some of these results are doubtful; see the notes after them.", "values": {"sites": {"Ca1": {"Vzz_1e21_V_per_m2": -0.09, "asymmetry": 0.0, "isotope": "43Ca", "quadrupole_coupling_size_MHz": 0.092, "highest_NQR_line_MHz": 0.02}, "Ca2": {"Vzz_1e21_V_per_m2": 0.4, "asymmetry": 0.36, "isotope": "43Ca", "quadrupole_coupling_size_MHz": 0.398, "highest_NQR_line_MHz": 0.084}, "Mg": {"Vzz_1e21_V_per_m2": 0.21, "asymmetry": 0.63, "Vzz_axis": "at right angles to c (towards a neighbouring Ca)", "isotope": "25Mg", "quadrupole_coupling_size_MHz": 1.02, "highest_NQR_line_MHz": 0.288}}}, "structure": {"cell": {"a": 10.54, "c": 5.219}, "sites": [["Ca", "2a", 0, 0, 0], ["Ca", "8h", 0.3275, 0.3275, 0], ["Mg", "8i", 0.3511, 0, 0]], "relaxed_in": "r²SCAN", "starting_structure": "a calculated one from the Alexandria database"}, "ground_state": {"method": "r²SCAN", "program": "dft", "energy_above_hull_meV_per_atom": 77, "magnetic_order": "none"}, "notes_on_the_results": {"notes": ["At Ca1 and Ca2, a coarser mesh of k-points may change the gradient by up to a quarter, or by 0.04 × 10²¹ V/m² where it is small.", "The remaining notes are on the crystal's structure and ground state.", "Another structure of this formula, one from Alexandria in space group C2/m, lies 29 meV per atom below the crystal."]}, "run_times": {"this_property": ["r²SCAN single point with electric field gradients (9 atoms, 1,440 k-points): 21 s on 16 vCPUs (Intel Xeon).", "r²SCAN single point with electric field gradients (9 atoms, 648 k-points): 33 s on 4 vCPUs (Intel Xeon).", "Together these used 7.8 vCPU-minutes."]}}